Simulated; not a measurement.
{"formula": "Cu11Ga3", "space_group": "Amm2", "property": "orbital make-up of the electronic states", "method": {"name": "r²SCAN, with Löwdin's projections of the states", "program": "our DFT code", "known_error": "In our tests on 61 crystals, our DFT code and VASP agreed within 0.05 eV on a centre and 1 point on a share nine times in ten, but another choice of orbitals often changes a share by 10 to 60% of itself, and typically moves a centre by 0.1 eV, or by 0.3 for an early metal's d and 0.7 for a metal's p."}, "notes": ["Our DFT code projects the states on free atoms' orbitals, made orthogonal by Löwdin's method, and our own script averages over energy, so counts and shares are approximate.", "A shell's centre is the mean energy of the middle 80% of its filled states, over all its element's atoms, and its marks are the means around their 10% and 90% points. Its count includes its share of the bonds, so a formally empty shell has one too.", "Energies are from the Fermi level, and states are counted down to −12 eV, or −17 for Ga 4s and Ga 4p. A shell may have gaps between its marks, so its centre is a mean and needn't be a level. Weight in a distant band can pull a mark far out, and the centre too.", "Densities of states are of both spins, and are converged to about 5%, except beside narrow peaks and in dips. Those at the Fermi level are averaged over about 0.1 eV, so beside a steep edge they take in its tail.", "The rest of the states lies in shells that aren't named, such as most elements' outer s, or in no orbital, as between the atoms. Most metals' empty p shells aren't projected on, so their neighbours' counts and shares take in part of that weight."], "values": {"filled_shells": {"Cu 3d": {"electrons_per_atom": 9.7, "centre_eV": -3.34, "lower_mark_eV": -4.7, "upper_mark_eV": -2.2}, "Ga 4s": {"electrons_per_atom": 1.3, "centre_eV": -7.32, "lower_mark_eV": -10.0, "upper_mark_eV": -1.5}, "Ga 4p": {"electrons_per_atom": 2.9, "centre_eV": -4.04, "lower_mark_eV": -7.4, "upper_mark_eV": -0.7}}, "states_at_the_fermi_level_per_eV_per_atom": 0.3, "mean_states_per_eV_per_atom_in_ranges_from_the_fermi_level": {"−1.5 to 0 eV": 0.34, "−0.3 to 0 eV": 0.3, "0 to 0.3 eV": 0.29, "0 to 1.5 eV": 0.25}, "shares_at_the_fermi_level_percent": {"Ga 4p": 32, "Cu 3d": 28, "Ga 4s": 8, "the rest": 32}, "states_at_the_fermi_level_per_eV_per_atom_of_its_element": {"Cu 3d": 0.11, "Ga 4s": 0.11, "Ga 4p": 0.45}}, "structure": {"cell": {"a": 4.19, "b": 18.027, "c": 4.456}, "sites": [["Cu", "2a", 0, 0, 0], ["Cu", "4d", 0, 0.0714, 0.4991], ["Cu", "4d", 0, 0.2141, 0.5061], ["Cu", "4e", 0.5, 0.0715, 0.1686], ["Cu", "4e", 0.5, 0.144, 0.6672], ["Cu", "4e", 0.5, 0.2144, 0.1703], ["Ga", "2b", 0.5, 0, 0.6647], ["Ga", "4d", 0, 0.1445, 0.005]], "relaxed_in": "r²SCAN", "starting_structure": "a calculated one, made by putting other elements into a structure from the Materials Project or the Crystallography Open Database and relaxing it with the learned potential PET-OMat"}, "ground_state": {"method": "r²SCAN", "program": "our DFT code", "energy_above_hull_meV_per_atom": 0, "magnetic_order": "none"}, "notes_on_the_results": {"notes": ["Within 1.5 eV of the Fermi level the density of states, per eV and atom and averaged over about 0.1 eV, is highest (0.48) at the lower end of that range. Within 1.5 eV of the Fermi level it is lowest (0.18) at the upper end of that range."]}, "run_times": {"this_property": ["Our DFT code, r²SCAN single point with density of states (14 atoms, 576 k-points, 3,600-point k-mesh for the density of states): 2.6 min on 16 vCPUs (AMD EPYC)."]}}